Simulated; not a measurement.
{"formula": "CuMnGaTe4", "space_group": "P4_122", "property": "band gap", "method": {"name": "HSE06, without phonons or spin–orbit coupling", "program": "dft", "known_error": "In our tests HSE06 left no gap in two magnets that are measured to have one of about 1 eV or more."}, "notes": ["The calculation keeps the crystal's symmetry, so it could miss a gap that needs orbitals or charges to order, or atoms to pair.", "The remaining notes are on the crystal's structure and ground state.", "r²SCAN+rVV10 can give a metal moments that are too large, or that the real one lacks, and can choose the wrong order."], "values": {"band_gap_eV": 0.0}, "structure": {"cell": {"a": 8.014, "c": 11.168}, "sites": [["Cu", "4c", 0.2503, 0.2503, 0.375], ["Mn", "4a", 0, 0.2435, 0], ["Ga", "4b", 0.5, 0.2536, 0], ["Te", "8d", 0.0075, 0.2454, 0.7574], ["Te", "8d", 0.2422, 0.4857, -0.0011]], "relaxed_in": "r²SCAN+rVV10", "starting_structure": "a calculated one from the Open Quantum Materials Database"}, "ground_state": {"method": "r²SCAN+rVV10", "program": "dft", "energy_above_hull_meV_per_atom": 87, "band_gap_eV": 0.0, "band_gap_with_spin_orbit_eV": 0.0, "magnetic_order": "ferromagnetic"}, "notes_on_the_results": {"notes": ["It isn't counted as a half-metal in HSE06: the minority spin has a gap of 0.56 eV, but the Fermi level lies at or beyond its lower edge."]}, "run_times": {"this_property": ["HSE06 single point with band energies, 2 runs (28 atoms, 8 k-points, bands at 7 k-points, spin-polarised): 3.5 to 3.7 min each on 32 vCPUs (Intel Xeon).", "PBEsol+U single point, 2 runs (28 atoms, 4 k-points, spin-polarised): 28 to 32 s each on 4 vCPUs (Intel Xeon).", "PBEsol+U search for the lowest filling of the orbitals (28 atoms, 4 k-points, spin-polarised, light settings): 64 s on 4 vCPUs (Intel Xeon).", "Together these used 4.0 vCPU-hours."]}}